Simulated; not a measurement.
{"material": "amorphous Sn₀.₉Ti₀.₁O₂ on Si", "family": "amorphous insulators on silicon, germanium and other cubic channels", "design": {"channel": "Si", "host": "Sn", "guest": "Ti", "share": 0.1, "nitrogen": 0}, "what": "one cell of amorphous Sn₀.₉Ti₀.₁O₂", "formula": "Sn33Ti4O74", "method": "Quenched from the melt with the learned potential PET-MAD, which also gave the vibrations, and relaxed with its cell in r²SCAN (our DFT code). The gap with vibrations is from one snapshot, so its difference from the gap at rest is noisy. A gap is at Γ. It passes over one filled level for every 20 anions, and up to as many empty ones that are spread over fewer than ten atoms. The optical permittivity is from r²SCAN in VASP.", "check_against_measurements": {"summary": "This method failed its check, against internal photoemission from one group on 12 channels and photoemission from seven groups on silicon. Between channels, a change in the insulator's conduction edge over the channel's valence edge was 0.68 eV off (root mean square), where 0.5 was allowed and predicting no change gives 0.70. A change of insulator was 0.69 eV off for electrons, against 0.64, and 0.87 for holes, against 0.92. Without silica, both were about twice as far off as predicting no change. Against internal photoemission, the conduction edges of insulators other than silica lay 0.5 eV too low on silicon, on average, and 0.5 eV too high on germanium. Barriers for holes were 0.7 eV too high on average, and Al₂O₃'s and HfO₂'s on silicon 0.9 to 2.3 eV too high. Nine of the alloy channels weren't compared, SiGe among them. The channel's gap, which the barrier for electrons subtracts, is unchecked, as are the density, the permittivity and the bonds.", "properties": {}}, "caveats": ["By our own rule, a cell is partly crystallised if its cations' strongest Bragg peak is over half a perfect crystal's. Glassy ones have 0.15 to 0.4 of it, and some lie between.", "The hybrid's gaps of these glasses can miss those of real films by about 2 eV either way. Silica's is 9.9 eV against a measured 8.9 (Afanas'ev and Stesmans, 2000)."], "quench_ps": 13.8, "partly_crystallised": false, "density_g_cm3": 5.824, "optical_permittivity_zz": 4.058, "gap_ev": {"r2scan": 1.87, "hse06": 2.905, "dielectric_dependent_pbe0": 3.606, "dielectric_dependent_pbe0_with_vibrations": 3.576}, "cations": {"Sn": {"anions_around": 5.697, "median_bond_angstrom": 2.059}, "Ti": {"anions_around": 5.25, "median_bond_angstrom": 1.929}}, "largest_force_left_ev_angstrom": 0.054, "structure_from_learned_potential": {"lattice_angstrom": [[11.494, 0.0, 0.0], [0.0, 11.494, 0.0], [0.0, 0.0, 11.494]], "sites_fractional": [["O", 0.386, 0.7048, 0.0679], ["O", 0.8523, 0.8594, 0.9704], ["O", 0.7683, 0.1835, 0.3163], ["O", 0.9632, 0.1159, 0.601], ["Sn", 0.4147, 0.0259, 0.2948], ["Sn", 0.1641, 0.5436, 0.9373], ["Sn", 0.626, 0.2104, 0.4153], ["Sn", 0.2628, 0.8084, 0.1605], ["O", 0.6505, 0.294, 0.8576], ["O", 0.0878, 0.8097, 0.2115], ["O", 0.0382, 0.6302, 0.3705], ["Sn", 0.8658, 0.2478, 0.6821], ["O", 0.2768, 0.6439, 0.2458], ["O", 0.1685, 0.7123, 0.9754], ["O", 0.8858, 0.7921, 0.3049], ["Ti", 0.1483, 0.7041, 0.6318], ["Sn", 0.86, 0.7458, 0.6601], ["O", 0.6023, 0.1355, 0.124], ["O", 0.7661, 0.5081, 0.9819], ["Sn", 0.4885, 0.2612, 0.1521], ["O", 0.9611, 0.4645, 0.1787], ["Sn", 0.7694, 0.1505, 0.1444], ["O", 0.908, 0.6969, 0.0964], ["Sn", 0.5268, 0.878, 0.7532], ["O", 0.0097, 0.6318, 0.673], ["O", 0.3685, 0.4663, 0.4193], ["Sn", 0.3696, 0.5285, 0.1172], ["O", 0.3657, 0.4265, 0.691], ["O", 0.196, 0.1684, 0.9444], ["O", 0.685, 0.8363, 0.1804], ["O", 0.0132, 0.8234, 0.5682], ["O", 0.5999, 0.7854, 0.3996], ["O", 0.1919, 0.5482, 0.5645], ["Sn", 0.0444, 0.8127, 0.3927], ["O", 0.8374, 0.649, 0.8031], ["O", 0.513, 0.0582, 0.6752], ["O", 0.6256, 0.7075, 0.9889], ["O", 0.5658, 0.5141, 0.8299], ["O", 0.1908, 0.4691, 0.094], ["Sn", 0.5451, 0.753, 0.135], ["Sn", 0.5865, 0.1438, 0.8093], ["Sn", 0.8919, 0.1138, 0.4333], ["O", 0.9965, 0.0352, 0.8361], ["O", 0.6044, 0.5273, 0.4557], ["O", 0.4405, 0.2099, 0.3298], ["O", 0.7933, 0.6653, 0.529], ["O", 0.6603, 0.7897, 0.6806], ["O", 0.1983, 0.7477, 0.4725], ["Sn", 0.1947, 0.3873, 0.6366], ["O", 0.3389, 0.5201, 0.9353], ["Sn", 0.2161, 0.5815, 0.3949], ["Sn", 0.4776, 0.4434, 0.5536], ["O", 0.6054, 0.3455, 0.2881], ["O", 0.4164, 0.8524, 0.6201], ["O", 0.7567, 0.5601, 0.2697], ["O", 0.7787, 0.2226, 0.5253], ["O", 0.1957, 0.0648, 0.6574], ["Sn", 0.8964, 0.3908, 0.018], ["Sn", 0.047, 0.9779, 0.676], ["O", 0.2532, 0.6569, 0.7551], ["Ti", 0.3092, 0.3108, 0.3683], ["Sn", 0.7913, 0.6846, 0.9638], ["Sn", 0.4146, 0.58, 0.7855], ["O", 0.0434, 0.0226, 0.1055], ["O", 0.7601, 0.1239, 0.7542], ["O", 0.9445, 0.2857, 0.8678], ["Ti", 0.6292, 0.4237, 0.9352], ["O", 0.2647, 0.2823, 0.5173], ["O", 0.0201, 0.3565, 0.633], ["O", 0.368, 0.3804, 0.2099], ["Sn", 0.6214, 0.6922, 0.5382], ["Sn", 0.7119, 0.9043, 0.3365], ["O", 0.8493, 0.1005, 0.9951], ["O", 0.8799, 0.9029, 0.721], ["Sn", 0.1012, 0.3589, 0.2055], ["O", 0.52, 0.5901, 0.2092], ["O", 0.5413, 0.286, 0.546], ["O", 0.1397, 0.4478, 0.7929], ["Sn", 0.3323, 0.0705, 0.968], ["Sn", 0.9309, 0.8765, 0.133], ["O", 0.4545, 0.1773, 0.9138], ["Sn", 0.0279, 0.1473, 0.9624], ["Sn", 0.1133, 0.0763, 0.2617], ["Sn", 0.9135, 0.6174, 0.2514], ["O", 0.3814, 0.1148, 0.1336], ["O", 0.0137, 0.2711, 0.0861], ["O", 0.2465, 0.9659, 0.2539], ["O", 0.8327, 0.9976, 0.2159], ["Sn", 0.8169, 0.9917, 0.8589], ["O", 0.1666, 0.4196, 0.3503], ["O", 0.2654, 0.911, 0.0146], ["Sn", 0.9603, 0.4826, 0.756], ["O", 0.3632, 0.9615, 0.8229], ["O", 0.9993, 0.1974, 0.32], ["O", 0.3352, 0.0413, 0.4468], ["O", 0.9874, 0.5194, 0.9322], ["Sn", 0.3499, 0.0109, 0.6112], ["O", 0.0397, 0.9871, 0.3936], ["O", 0.584, 0.0379, 0.3611], ["O", 0.1485, 0.8404, 0.7381], ["O", 0.6331, 0.9733, 0.8641], ["Ti", 0.6201, 0.5016, 0.299], ["O", 0.8036, 0.9677, 0.4646], ["O", 0.7627, 0.3133, 0.0874], ["Sn", 0.2707, 0.8089, 0.8661], ["O", 0.5177, 0.4057, 0.051], ["O", 0.8114, 0.4104, 0.714], ["O", 0.433, 0.866, 0.2154], ["O", 0.488, 0.6073, 0.6215], ["O", 0.2105, 0.2244, 0.2543], ["O", 0.4403, 0.7482, 0.8413]]}, "structure_after_r2scan": {"lattice_angstrom": [[11.563, 0.094, 0.008], [0.094, 11.302, -0.001], [0.008, -0.001, 11.549]], "sites_fractional": [["O", 0.3866, 0.7025, 0.0671], ["O", 0.8598, 0.863, 0.9652], ["O", 0.7726, 0.1854, 0.3083], ["O", 0.9636, 0.1163, 0.5911], ["Sn", 0.4164, 0.0228, 0.2944], ["Sn", 0.1614, 0.54, 0.9451], ["Sn", 0.6314, 0.2075, 0.4128], ["Sn", 0.2629, 0.8079, 0.1573], ["O", 0.6523, 0.2926, 0.8585], ["O", 0.0867, 0.8123, 0.21], ["O", 0.0403, 0.6292, 0.3683], ["Sn", 0.8645, 0.2494, 0.6698], ["O", 0.2785, 0.6458, 0.2476], ["O", 0.1695, 0.713, 0.9778], ["O", 0.8848, 0.7929, 0.3144], ["Ti", 0.146, 0.7004, 0.6342], ["Sn", 0.8593, 0.7416, 0.6631], ["O", 0.6018, 0.1329, 0.12], ["O", 0.7621, 0.5161, 0.9918], ["Sn", 0.4864, 0.2587, 0.1561], ["O", 0.9557, 0.4656, 0.185], ["Sn", 0.7672, 0.1495, 0.1383], ["O", 0.9019, 0.6993, 0.1019], ["Sn", 0.5268, 0.8743, 0.7598], ["O", 0.0095, 0.6283, 0.6779], ["O", 0.3672, 0.4675, 0.422], ["Sn", 0.3687, 0.5271, 0.1188], ["O", 0.3673, 0.421, 0.693], ["O", 0.1937, 0.1706, 0.938], ["O", 0.6874, 0.8217, 0.188], ["O", 0.0137, 0.8231, 0.5669], ["O", 0.5998, 0.7905, 0.4098], ["O", 0.1906, 0.5448, 0.5659], ["Sn", 0.0447, 0.813, 0.3926], ["O", 0.8353, 0.6472, 0.8061], ["O", 0.5123, 0.0553, 0.6725], ["O", 0.6268, 0.7339, 0.9791], ["O", 0.5635, 0.5165, 0.8494], ["O", 0.1869, 0.4676, 0.102], ["Sn", 0.5459, 0.7536, 0.1297], ["Sn", 0.5846, 0.1473, 0.8012], ["Sn", 0.8957, 0.1167, 0.4238], ["O", 0.9937, 0.0467, 0.8268], ["O", 0.5992, 0.5279, 0.4559], ["O", 0.4359, 0.2056, 0.3301], ["O", 0.7916, 0.6635, 0.5317], ["O", 0.6613, 0.788, 0.686], ["O", 0.1976, 0.7477, 0.4743], ["Sn", 0.1971, 0.3831, 0.6417], ["O", 0.3347, 0.5141, 0.9392], ["Sn", 0.2171, 0.582, 0.3962], ["Sn", 0.4762, 0.4407, 0.5539], ["O", 0.6018, 0.3412, 0.2898], ["O", 0.4211, 0.8438, 0.6247], ["O", 0.7561, 0.5562, 0.28], ["O", 0.7826, 0.2315, 0.5143], ["O", 0.195, 0.0604, 0.6479], ["Sn", 0.8947, 0.3982, 0.0248], ["Sn", 0.0461, 0.9784, 0.6722], ["O", 0.2544, 0.6559, 0.7536], ["Ti", 0.3075, 0.3092, 0.3694], ["Sn", 0.7903, 0.6914, 0.964], ["Sn", 0.4137, 0.5741, 0.7912], ["O", 0.045, 0.0258, 0.0996], ["O", 0.7597, 0.1276, 0.7444], ["O", 0.9423, 0.2999, 0.8705], ["Ti", 0.6315, 0.4191, 0.9464], ["O", 0.2687, 0.2797, 0.5194], ["O", 0.0251, 0.3508, 0.6373], ["O", 0.3683, 0.3817, 0.2156], ["Sn", 0.6201, 0.6913, 0.5442], ["Sn", 0.7158, 0.8988, 0.3383], ["O", 0.8502, 0.1052, 0.9894], ["O", 0.881, 0.9023, 0.7196], ["Sn", 0.0934, 0.3561, 0.2137], ["O", 0.524, 0.5897, 0.2046], ["O", 0.5459, 0.282, 0.5455], ["O", 0.1414, 0.4451, 0.7986], ["Sn", 0.3326, 0.0744, 0.964], ["Sn", 0.9363, 0.8784, 0.1269], ["O", 0.4511, 0.1798, 0.9035], ["Sn", 0.0267, 0.1543, 0.957], ["Sn", 0.1154, 0.0763, 0.2543], ["Sn", 0.908, 0.6206, 0.2582], ["O", 0.3822, 0.114, 0.1292], ["O", 0.0134, 0.2742, 0.0849], ["O", 0.2483, 0.9639, 0.2534], ["O", 0.8322, 0.9942, 0.2086], ["Sn", 0.8175, 0.9966, 0.8532], ["O", 0.1665, 0.4191, 0.353], ["O", 0.2667, 0.913, 0.0128], ["Sn", 0.9626, 0.4742, 0.7643], ["O", 0.3605, 0.9621, 0.8198], ["O", 0.0031, 0.2062, 0.3136], ["O", 0.3414, 0.0276, 0.4468], ["O", 0.9864, 0.5251, 0.9375], ["Sn", 0.3515, 0.004, 0.6111], ["O", 0.0374, 0.9907, 0.3849], ["O", 0.5877, 0.0382, 0.3551], ["O", 0.1442, 0.8394, 0.7408], ["O", 0.6353, 0.9783, 0.8613], ["Ti", 0.6186, 0.5008, 0.3008], ["O", 0.8024, 0.9758, 0.4615], ["O", 0.7584, 0.3162, 0.0825], ["Sn", 0.2686, 0.8085, 0.8652], ["O", 0.5139, 0.4019, 0.0544], ["O", 0.8144, 0.4142, 0.7058], ["O", 0.4351, 0.866, 0.2106], ["O", 0.4948, 0.6001, 0.6321], ["O", 0.2126, 0.2232, 0.2536], ["O", 0.437, 0.7456, 0.8455]]}, "run_times": ["r²SCAN and HSE06 on the channel's crystal in our DFT code (8 atoms): 26 s on 16 vCPUs (Intel Xeon).", "melt, quench and vibrations of the glass with PET-MAD, 6 runs (111 atoms): 895 to 1,900 s each on 4 vCPUs (AMD EPYC, Intel Xeon).", "r²SCAN relaxation of the glass in our DFT code, 6 runs (111 atoms): 127 to 674 s each on 16 vCPUs (AMD EPYC, Intel Xeon).", "levels of the glass in our DFT code, once with HSE06 and twice with dielectric-dependent PBE0, 6 runs (111 atoms): 401 to 671 s each on 16 vCPUs (AMD EPYC, Intel Xeon).", "melt and quench of the insulator on the channel with PET-MAD, 10 runs (224 atoms): 416 to 1,428 s each on 16 vCPUs (AMD EPYC, Intel Xeon).", "r²SCAN relaxation of the stack in our DFT code, 10 runs (224 atoms): 136 to 316 s each on 16 vCPUs (AMD EPYC, Intel Xeon)."]}